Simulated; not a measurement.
{"material": "amorphous Sc₀.₈Ta₀.₂O₁.₇ on InAs", "family": "amorphous insulators on silicon, germanium and other cubic channels", "design": {"channel": "InAs", "host": "Sc", "guest": "Ta", "share": 0.2, "nitrogen": 0}, "what": "one cell of amorphous Sc₀.₈Ta₀.₂O₁.₇", "formula": "Sc32Ta8O68", "method": "Quenched from the melt with the learned potential PET-MAD, which also gave the vibrations, and relaxed with its cell in r²SCAN (our DFT code). The gap with vibrations is from one snapshot, so its difference from the gap at rest is noisy. A gap is at Γ. It passes over one filled level for every 20 anions, and up to as many empty ones that are spread over fewer than ten atoms. Our DFT code is version 0.2.0, and VASP is version 6.6.1, in our patched build r10. PET-MAD gives forces in two ways, as the gradient of its energy and by a quicker direct prediction, which needn't agree with it. This cell was quenched with the gradient, and the glasses in the method's own check against measurements with the direct forces. The optical permittivity is from r²SCAN in VASP.", "check_against_measurements": {"summary": "This method failed its check, against internal photoemission from one group on 12 channels and photoemission from seven groups on silicon. Between channels, a change in the insulator's conduction edge over the channel's valence edge was 0.68 eV off (root mean square), where 0.5 was allowed and predicting no change gives 0.70. A change of insulator was 0.69 eV off for electrons, against 0.64, and 0.87 for holes, against 0.92. Without silica, both were about twice as far off as predicting no change. Against internal photoemission, the conduction edges of insulators other than silica lay 0.5 eV too low on silicon, on average, and 0.5 eV too high on germanium. Barriers for holes were 0.7 eV too high on average, and Al₂O₃'s and HfO₂'s on silicon 0.9 to 2.3 eV too high. Nine of the alloy channels weren't compared, SiGe among them. The channel's gap, which the barrier for electrons subtracts, is unchecked, as are the density, the permittivity and the bonds.", "properties": {}}, "caveats": ["By our own rule, a cell is partly crystallised if its cations' strongest Bragg peak is over half a perfect crystal's. Glassy ones have 0.15 to 0.4 of it, and some lie between.", "The hybrid's gaps of these glasses can miss those of real films by about 2 eV either way. Silica's is 9.9 eV against a measured 8.9 (Afanas'ev and Stesmans, 2000)."], "quench_ps": 15.0, "partly_crystallised": false, "density_g_cm3": 4.776, "optical_permittivity_zz": 4.195, "gap_ev": {"r2scan": 4.311, "hse06": 5.44, "dielectric_dependent_pbe0": 6.101, "dielectric_dependent_pbe0_with_vibrations": 5.844}, "cations": {"Sc": {"anions_around": 5.781, "median_bond_angstrom": 2.095}, "Ta": {"anions_around": 5.875, "median_bond_angstrom": 1.982}}, "largest_force_left_ev_angstrom": 0.028, "structure_from_learned_potential": {"lattice_angstrom": [[11.145, 0.0, 0.0], [0.0, 11.145, 0.0], [0.0, 0.0, 11.145]], "sites_fractional": [["Sc", 0.6229, 0.603, 0.1682], ["O", 0.4352, 0.7017, 0.8407], ["O", 0.3766, 0.253, 0.9769], ["Sc", 0.6502, 0.1009, 0.7022], ["Ta", 0.3767, 0.5164, 0.3801], ["O", 0.4595, 0.5705, 0.0512], ["O", 0.5471, 0.769, 0.117], ["Ta", 0.3563, 0.744, 0.6733], ["O", 0.6314, 0.982, 0.2539], ["O", 0.2002, 0.159, 0.2618], ["O", 0.5909, 0.965, 0.9949], ["O", 0.8053, 0.4558, 0.6632], ["O", 0.5055, 0.6076, 0.3136], ["O", 0.7546, 0.0906, 0.5468], ["Sc", 0.8422, 0.5918, 0.9019], ["Sc", 0.9525, 0.8228, 0.7612], ["Ta", 0.9108, 0.7255, 0.3201], ["O", 0.6088, 0.194, 0.0776], ["Sc", 0.3794, 0.7255, 0.0138], ["Sc", 0.1257, 0.6062, 0.8505], ["O", 0.3141, 0.3305, 0.7455], ["Sc", 0.1921, 0.9572, 0.8638], ["Sc", 0.8434, 0.2325, 0.4702], ["Ta", 0.4903, 0.9005, 0.2031], ["O", 0.7166, 0.1811, 0.3333], ["O", 0.9464, 0.2492, 0.6195], ["O", 0.6346, 0.4177, 0.1867], ["Sc", 0.1347, 0.5427, 0.1212], ["O", 0.5295, 0.4876, 0.7172], ["O", 0.7739, 0.1053, 0.8742], ["O", 0.7007, 0.6586, 0.799], ["O", 0.5058, 0.433, 0.4747], ["Sc", 0.0429, 0.1166, 0.6947], ["Sc", 0.7426, 0.111, 0.1738], ["O", 0.2376, 0.12, 0.4984], ["Ta", 0.4754, 0.1149, 0.9939], ["O", 0.6764, 0.8741, 0.4867], ["O", 0.3306, 0.8895, 0.7611], ["O", 0.6241, 0.282, 0.6681], ["Sc", 0.0365, 0.2542, 0.2042], ["Sc", 0.0998, 0.0486, 0.4069], ["O", 0.2448, 0.59, 0.2819], ["Sc", 0.3176, 0.2358, 0.3804], ["Sc", 0.9463, 0.3718, 0.7555], ["Sc", 0.486, 0.3176, 0.787], ["Ta", 0.2313, 0.0236, 0.1421], ["O", 0.4841, 0.1825, 0.3923], ["Sc", 0.7161, 0.3665, 0.0269], ["O", 0.8648, 0.8027, 0.9244], ["O", 0.0121, 0.9967, 0.5617], ["Sc", 0.0326, 0.78, 0.0224], ["Sc", 0.5976, 0.7284, 0.4215], ["Sc", 0.3324, 0.0218, 0.6229], ["O", 0.997, 0.7038, 0.182], ["Sc", 0.8481, 0.9332, 0.5123], ["O", 0.5076, 0.7478, 0.6029], ["O", 0.2793, 0.8535, 0.5499], ["O", 0.2542, 0.4001, 0.4571], ["O", 0.2073, 0.6785, 0.0163], ["O", 0.4514, 0.8444, 0.3547], ["O", 0.5193, 0.1338, 0.8317], ["O", 0.331, 0.861, 0.1327], ["O", 0.6889, 0.614, 0.5412], ["O", 0.116, 0.9355, 0.0454], ["O", 0.7074, 0.5633, 0.0173], ["O", 0.1192, 0.161, 0.057], ["O", 0.1853, 0.9332, 0.2908], ["O", 0.9971, 0.9956, 0.8254], ["O", 0.909, 0.5744, 0.4035], ["O", 0.2518, 0.6129, 0.7142], ["Sc", 0.0904, 0.5236, 0.3997], ["O", 0.4128, 0.0647, 0.1688], ["O", 0.0613, 0.4246, 0.2443], ["Ta", 0.747, 0.9489, 0.9289], ["Ta", 0.6469, 0.4455, 0.5932], ["O", 0.2134, 0.0946, 0.7479], ["O", 0.1164, 0.4318, 0.7969], ["O", 0.5577, 0.392, 0.9355], ["O", 0.7389, 0.7026, 0.2873], ["O", 0.9761, 0.1754, 0.3558], ["O", 0.8393, 0.4082, 0.8987], ["O", 0.2321, 0.4239, 0.0283], ["O", 0.8742, 0.2324, 0.1061], ["O", 0.0265, 0.2317, 0.8469], ["O", 0.7261, 0.3708, 0.455], ["O", 0.0533, 0.4878, 0.5714], ["Sc", 0.5639, 0.5735, 0.8787], ["Sc", 0.6036, 0.05, 0.4337], ["O", 0.9113, 0.8921, 0.353], ["O", 0.0794, 0.7147, 0.4102], ["O", 0.8428, 0.9918, 0.0658], ["O", 0.8646, 0.7782, 0.6056], ["Sc", 0.2449, 0.7756, 0.3861], ["O", 0.0046, 0.5885, 0.9901], ["Sc", 0.6773, 0.7665, 0.6639], ["Sc", 0.4138, 0.4016, 0.0789], ["Sc", 0.9552, 0.1237, 0.9707], ["Sc", 0.2005, 0.2952, 0.8941], ["O", 0.3196, 0.0271, 0.9759], ["O", 0.3969, 0.3762, 0.2624], ["O", 0.1082, 0.7924, 0.8417], ["O", 0.7195, 0.9196, 0.7561], ["Sc", 0.5926, 0.3229, 0.3364], ["O", 0.9617, 0.6298, 0.7588], ["O", 0.5118, 0.0448, 0.5991], ["Sc", 0.8959, 0.5912, 0.5866], ["Sc", 0.2211, 0.4487, 0.6416], ["O", 0.3292, 0.6322, 0.4982]]}, "structure_after_r2scan": {"lattice_angstrom": [[10.809, 0.08, -0.02], [0.08, 11.399, 0.178], [-0.02, 0.178, 11.218]], "sites_fractional": [["Sc", 0.6259, 0.5996, 0.1683], ["O", 0.4309, 0.6961, 0.8407], ["O", 0.3807, 0.2595, 0.9815], ["Sc", 0.6501, 0.1012, 0.7005], ["Ta", 0.3745, 0.5166, 0.3807], ["O", 0.4637, 0.5697, 0.0521], ["O", 0.5532, 0.7648, 0.1138], ["Ta", 0.3514, 0.7439, 0.6731], ["O", 0.6313, 0.9822, 0.2557], ["O", 0.1996, 0.1572, 0.2603], ["O", 0.5867, 0.9653, 0.0023], ["O", 0.8067, 0.4599, 0.667], ["O", 0.5091, 0.6025, 0.3144], ["O", 0.7529, 0.0868, 0.5443], ["Sc", 0.8464, 0.586, 0.9012], ["Sc", 0.9533, 0.8238, 0.7656], ["Ta", 0.9133, 0.7301, 0.3218], ["O", 0.6114, 0.1935, 0.0764], ["Sc", 0.3837, 0.7249, 0.0135], ["Sc", 0.1301, 0.6054, 0.8573], ["O", 0.3118, 0.3293, 0.7508], ["Sc", 0.1963, 0.9568, 0.8603], ["Sc", 0.8425, 0.2281, 0.4681], ["Ta", 0.4955, 0.897, 0.193], ["O", 0.7121, 0.1823, 0.3323], ["O", 0.9451, 0.2502, 0.616], ["O", 0.6246, 0.413, 0.1824], ["Sc", 0.135, 0.5405, 0.1268], ["O", 0.5291, 0.4857, 0.7172], ["O", 0.7771, 0.1006, 0.8693], ["O", 0.7016, 0.6594, 0.7995], ["O", 0.5034, 0.4303, 0.4782], ["Sc", 0.0434, 0.1152, 0.689], ["Sc", 0.7444, 0.1104, 0.1765], ["O", 0.2334, 0.1184, 0.4943], ["Ta", 0.4753, 0.1178, 0.9937], ["O", 0.6716, 0.8722, 0.4853], ["O", 0.3352, 0.8863, 0.7578], ["O", 0.6281, 0.2826, 0.6694], ["Sc", 0.0354, 0.256, 0.2018], ["Sc", 0.0985, 0.0453, 0.4009], ["O", 0.2386, 0.5894, 0.2837], ["Sc", 0.3079, 0.2411, 0.3821], ["Sc", 0.948, 0.3668, 0.7519], ["Sc", 0.4897, 0.3182, 0.7904], ["Ta", 0.2289, 0.0277, 0.1388], ["O", 0.4782, 0.1861, 0.3937], ["Sc", 0.7242, 0.3637, 0.0292], ["O", 0.8659, 0.8079, 0.9288], ["O", 0.0107, 0.0, 0.5578], ["Sc", 0.039, 0.7817, 0.0259], ["Sc", 0.5974, 0.7266, 0.4207], ["Sc", 0.3308, 0.0159, 0.6165], ["O", 0.9975, 0.704, 0.184], ["Sc", 0.8475, 0.9315, 0.5102], ["O", 0.5043, 0.7479, 0.602], ["O", 0.2728, 0.8513, 0.547], ["O", 0.2495, 0.4038, 0.4619], ["O", 0.2095, 0.6789, 0.0254], ["O", 0.447, 0.8358, 0.3419], ["O", 0.5196, 0.1365, 0.8323], ["O", 0.3345, 0.8671, 0.1169], ["O", 0.687, 0.6136, 0.5435], ["O", 0.108, 0.945, 0.0403], ["O", 0.7139, 0.5572, 0.0207], ["O", 0.1213, 0.1661, 0.0576], ["O", 0.1864, 0.9329, 0.2843], ["O", 0.9997, 0.9938, 0.82], ["O", 0.9042, 0.5806, 0.4084], ["O", 0.2478, 0.6132, 0.7113], ["Sc", 0.0844, 0.5201, 0.4022], ["O", 0.4122, 0.0615, 0.1662], ["O", 0.0575, 0.4215, 0.2495], ["Ta", 0.747, 0.9492, 0.931], ["Ta", 0.6473, 0.4451, 0.5926], ["O", 0.2173, 0.0854, 0.7378], ["O", 0.114, 0.4357, 0.8034], ["O", 0.5626, 0.3934, 0.9358], ["O", 0.737, 0.7069, 0.2875], ["O", 0.9719, 0.1715, 0.349], ["O", 0.8446, 0.4072, 0.8978], ["O", 0.2325, 0.4277, 0.0312], ["O", 0.873, 0.2315, 0.1006], ["O", 0.0323, 0.226, 0.8426], ["O", 0.7288, 0.3699, 0.4559], ["O", 0.05, 0.4884, 0.577], ["Sc", 0.5647, 0.5698, 0.8771], ["Sc", 0.5999, 0.0517, 0.4311], ["O", 0.9128, 0.893, 0.352], ["O", 0.0782, 0.7133, 0.4132], ["O", 0.8431, 0.9944, 0.0664], ["O", 0.8637, 0.7819, 0.6098], ["Sc", 0.2477, 0.7745, 0.3865], ["O", 0.0057, 0.5911, 0.9947], ["Sc", 0.674, 0.7723, 0.6666], ["Sc", 0.4269, 0.4014, 0.0838], ["Sc", 0.9613, 0.1167, 0.9689], ["Sc", 0.2006, 0.3014, 0.9023], ["O", 0.3147, 0.0404, 0.9709], ["O", 0.3929, 0.3799, 0.2671], ["O", 0.1146, 0.7915, 0.8472], ["O", 0.7126, 0.9191, 0.7608], ["Sc", 0.5892, 0.3238, 0.339], ["O", 0.9665, 0.6363, 0.7621], ["O", 0.5121, 0.0436, 0.5972], ["Sc", 0.8949, 0.5974, 0.5921], ["Sc", 0.222, 0.4515, 0.6462], ["O", 0.3311, 0.6322, 0.4951]]}, "run_times": ["r²SCAN and HSE06 on the channel's crystal in our DFT code (8 atoms): 52 s on 16 vCPUs (AMD EPYC).", "melt and quench of the insulator on the channel with PET-MAD, 10 runs (262 atoms): 671 to 1,793 s each on 16 vCPUs (AMD EPYC, Intel Xeon).", "r²SCAN relaxation of the stack in our DFT code, 10 runs (262 atoms): 370 to 686 s each on 16 vCPUs (AMD EPYC, Intel Xeon).", "melt, quench and vibrations of the glass with PET-MAD, on its energy's gradient, 6 runs (108 atoms): 2,922 to 3,204 s each on 4 vCPUs (Intel Xeon).", "r²SCAN relaxation of the glass in our DFT code, 6 runs (108 atoms): 87 to 781 s each on 16 vCPUs (AMD EPYC, Intel Xeon).", "levels of the glass in our DFT code, once with HSE06 and twice with dielectric-dependent PBE0, 6 runs (108 atoms): 212 to 793 s each on 16 vCPUs (AMD EPYC, Intel Xeon)."]}